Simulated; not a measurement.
{"formula": "AgCd2(PO4)2", "space_group": "P-1", "property": "orbital make-up of the electronic states", "method": {"name": "r²SCAN, with Löwdin's projections of the states", "program": "our DFT code", "known_error": "In our tests on 61 crystals, our DFT code and VASP agreed within 0.05 eV on a centre and 1 point on a share nine times in ten, but another choice of orbitals often changes a share by 10 to 60% of itself, and typically moves a centre by 0.1 eV, or by 0.3 for an early metal's d and 0.7 for a metal's p."}, "notes": ["Our DFT code projects the states on free atoms' orbitals, made orthogonal by Löwdin's method, and our own script averages over energy, so counts and shares are approximate.", "A shell's centre is the mean energy of the middle 80% of its filled states, over all its element's atoms, and its marks are the means around their 10% and 90% points. Its count includes its share of the bonds, so a formally empty shell has one too.", "What a shell has below the lowest energy that is counted, as in the 2s bands of N, O and F, is left out, so its count can be short.", "In our tests against measurement (in arXiv:1505.05245 and arXiv:2007.11150), r²SCAN put the d states of Zn and Cd 1.6 to 3.2 eV too high.", "Energies are from the valence-band top, and states are counted down to −12 eV, or −17 for Cd 4d. A shell may have gaps between its marks, so its centre is a mean and needn't be a level. Weight in a distant band can pull a mark far out, and the centre too.", "The shares of the highest filled and the lowest empty state are means over any states that are degenerate with them. Those within 0.3 eV can differ, since a flatter band nearby can outweigh that state.", "The rest of the states lies in shells that aren't named, such as most elements' outer s, or in no orbital, as between the atoms. Most metals' empty p shells aren't projected on, so their neighbours' counts and shares take in part of that weight.", "The remaining notes are on the crystal's structure and ground state.", "r²SCAN can choose the wrong magnetic order, or give one to a crystal that really has none."], "caution": "The crystal's structure or ground state is in some doubt; see the notes after the results.", "values": {"filled_shells": {"Ag 4d": {"electrons_per_atom": 9.4, "centre_eV": -3.15, "lower_mark_eV": -5.5, "upper_mark_eV": -1.4}, "Cd 4d": {"electrons_per_atom": 9.9, "centre_eV": -6.77, "lower_mark_eV": -7.5, "upper_mark_eV": -4.7}, "P 3p": {"electrons_per_atom": 1.0, "centre_eV": -5.59, "lower_mark_eV": -7.4, "upper_mark_eV": -3.0}, "O 2p": {"electrons_per_atom": 5.1, "centre_eV": -3.51, "lower_mark_eV": -7.3, "upper_mark_eV": -1.1}}, "shares_within_0.3_eV_of_the_valence_band_top_percent": {"O 2p": 61, "Ag 4d": 33, "Cd 4d": 1, "P 3p": 1, "the rest": 4}, "shares_within_0.3_eV_of_the_conduction_band_bottom_percent": {"Ag 4d": 47, "O 2p": 46, "P 3p": 1, "Cd 4d": 1, "the rest": 6}, "shares_of_the_highest_filled_state_percent": {"O 2p": 66, "Ag 4d": 29, "Cd 4d": 2, "P 3p": 1, "the rest": 3}, "shares_of_the_lowest_empty_state_percent": {"Ag 4d": 48, "O 2p": 44, "P 3p": 1, "the rest": 7}}, "structure": {"cell": {"a": 5.011, "b": 5.698, "c": 6.777, "alpha": 75.27, "beta": 85.8, "gamma": 68.2}, "sites": [["Ag", "1a", 0, 0, 0], ["Cd", "2i", 0.2951, 0.2737, 0.3121], ["P", "2i", 0.3666, 0.335, 0.7807], ["O", "2i", 0.1817, 0.6129, 0.6725], ["O", "2i", 0.2433, 0.2383, 0.9891], ["O", "2i", 0.3333, 0.6627, 0.1768], ["O", "2i", 0.3923, 0.1431, 0.6488]], "relaxed_in": "r²SCAN", "starting_structure": "a calculated one from the Open Quantum Materials Database"}, "ground_state": {"method": "r²SCAN", "program": "our DFT code", "energy_above_hull_meV_per_atom": 3, "magnetic_order": "antiferromagnetic"}, "notes_on_the_results": {"notes": ["The remaining notes are on the crystal's structure and ground state.", "Without a U, the gap in r²SCAN of a compound with moments on an open d shell can be several times too narrow."]}, "run_times": {"this_property": ["Our DFT code, r²SCAN single point with density of states (26 atoms, 96 k-points, 576-point k-mesh for the density of states, spin-polarised): 6.0 min on 16 vCPUs (Intel Xeon)."]}}